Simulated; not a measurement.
{"material": "Ir(111) on PbO(001) (litharge structure)", "family": "metal films on oxides and halides", "design": {"metal": "Ir(111)", "substrate": "PbO(001)"}, "interface": "Ir(111) on PbO(001) (litharge structure)", "metal_structure": "fcc", "model": "A clean film on a clean face, at 0 K. It is strained to a common cell with at least six of its atoms to a layer, and never to a smaller one or a multiple of that, even where the two lattices match, so it usually meets the face at many different sites. The work of adhesion is the work to part them, or twice the metal's surface energy if that is less. The contact angle follows from it by the Young–Dupré equation.", "method": "r²SCAN+rVV10 with PAW at 450 eV, in the DFT code. The learned potential PET-MAD searched for the face's reconstruction and the film's placing, and DFT relaxed the lowest that it found, with the ceramic's lower half held and the film's outer layers rigid. There is no dipole correction. Each material's crystal and surface energy, and an insulator's band edges, were calculated once beforehand, and aren't among this design's timed runs.", "check_against_measurements": {"summary": "The work of adhesion was compared with published wetting, mostly read at second hand (Harding 1970, Ogino 1973, Li 1992, Gladkikh 2015, and others). Nearly all is of liquid drops, whose works were divided by 0.78, the median ratio of the liquids' measured tensions to the calculated surface energies. On 46 pairs, changes were 0.73 J/m² off, against 0.84 for predicting none, but changes of substrate alone were no better than predicting none, and Fe, Co and Ni on silica came out about 1 J/m² too low. So the least change is supported only for a change of metal. A single contact angle, fitted to all pairs, does better, at 0.60. Pairs that reacted in the laboratory were left out, though some are allowed here, such as Ti on MgO. The angle was not scored, and the height and the barrier are unchecked. Three pairs that were found later, on Y₂O₃ and BaTiO₃, were missed by 0.4 to 0.6 J/m², and leave those figures nearly as they are. Only 16 of the listed crystals were compared, so the rest are unchecked, as are films of Sb, Bi and compounds.", "properties": {"work of adhesion": {"bar": "missed, with an error in a change of 0.73 J/m² where at most 0.45 was allowed, and 73% of signs right where 80% were needed", "least_change_taken_as_resolved": "0.8 J/m²"}}, "failed": {"a work of adhesion's change between two substrates": "an error in a change of 0.68 J/m², against a bar of 0.45 and 0.60 for predicting no change"}}, "warnings": ["A barrier below about 1 eV may be no barrier at all, since r²SCAN's Fermi level stops near its own conduction edge, which lies up to 0.8 eV below HSE06's.", "There is no spin–orbit coupling, which weakens the bonds of metallic bismuth, and lowers the conduction edge of a compound of lead or bismuth."], "work_of_adhesion_J_per_m2": 1.07, "work_to_part_J_per_m2": 1.07, "work_to_part_before_sides_relax_J_per_m2": 1.11, "work_to_part_by_PET_MAD_J_per_m2": 0.71, "given_back_as_sides_relax_J_per_m2": {"film": 0.02, "ceramic": 0.02}, "contact_angle_degrees": 129, "metal_surface_energy_J_per_m2": 2.91, "ceramic_surface_energy_mean_of_both_faces_J_per_m2": 0.19, "first_layer_above_highest_ceramic_atom_angstrom": 2.56, "first_layer_to_nearest_ceramic_atom": {"Ir–Pb": {"least_angstrom": 2.69, "mean_angstrom": 3.09, "film_atoms": 15, "film_atoms_near_the_least": 8, "near_means_within_angstrom": 0.35}, "Ir–O": {"least_angstrom": 3.77, "mean_angstrom": 3.97, "film_atoms": 15, "film_atoms_near_the_least": 14, "near_means_within_angstrom": 0.35}}, "in_the_top_angstrom_of_a_cell_of_the_bare_face": "1 Pb", "area_angstrom2": 95.0, "film_principal_strains": [0.0167, -0.0216], "angle_as_laid_between_film_shortest_in_plane_bond_and_face_shortest_repeat_degrees": 0.0, "k_mesh": [4, 2, 1], "electron_barrier_with_HSE06_edges_eV": 0.78, "ceramic_HSE06_gap_on_its_mesh_eV": 1.89, "barrier_range_over_the_middle_atoms_eV": 0.28, "barrier_definition": "The bulk's HSE06 conduction edge, lined up on the electrostatic potential at the slab's middle atoms, less the slab's r²SCAN+rVV10 Fermi level. The range is the span of those atoms' line-ups. That span is between single sites of a thin, relaxed slab, and isn't the mean's error. In 173 test designs the innermost atoms alone moved the mean by at most about 0.25 eV.", "bulk_HSE06_and_r2SCAN_edges_seconds_on_16_CPUs": 52, "crystals": ["PbO is indexed in P4/nmm, with a = 3.979 Å, c = 5.008 Å, as DFT relaxed it. It started from the Crystallography Open Database's entry 9012701, which PET-MAD relaxed first."], "structure_relaxed_by_PET_MAD": {"cell_angstrom": [[-7.958, 0.0, 0.0], [-3.979, -11.937, 0.0], [0.0, 0.0, 27.944]], "elements": ["Pb", "Pb", "Pb", "Pb", "Pb", "Pb", "O", "O", "O", "O", "O", "O", "O", "O", "O", "O", "O", "O", "Pb", "Pb", "Pb", "Pb", "Pb", "Pb", "Pb", "Pb", "Pb", "Pb", "Pb", "Pb", "O", "O", "O", "O", "O", "O", "O", "O", "O", "O", "O", "O", "Pb", "Pb", "Pb", "Pb", "Pb", "Pb", "Ir", "Ir", "Ir", "Ir", "Ir", "Ir", "Ir", "Ir", "Ir", "Ir", "Ir", "Ir", "Ir", "Ir", "Ir", "Ir", "Ir", "Ir", "Ir", "Ir", "Ir", "Ir", "Ir", "Ir", "Ir", "Ir", "Ir", "Ir", "Ir", "Ir", "Ir", "Ir", "Ir", "Ir", "Ir", "Ir", "Ir", "Ir", "Ir", "Ir", "Ir", "Ir", "Ir", "Ir", "Ir", "Ir", "Ir", "Ir", "Ir", "Ir", "Ir", "Ir", "Ir", "Ir", "Ir", "Ir", "Ir", "Ir", "Ir", "Ir"], "positions_angstrom": [[-7.959, -5.967, 5.5], [-7.959, -1.988, 5.5], [-3.98, -5.967, 5.5], [-3.98, -1.988, 5.5], [-7.959, -9.946, 5.5], [-3.98, -9.946, 5.5], [-7.96, -7.955, 6.695], [-7.96, -3.976, 6.695], [-3.981, -7.955, 6.695], [-3.981, -3.976, 6.695], [-7.96, -11.934, 6.695], [-3.981, -11.934, 6.695], [-5.97, -5.967, 6.697], [-5.97, -1.988, 6.697], [-1.992, -5.967, 6.697], [-1.992, -1.988, 6.697], [-5.97, -9.946, 6.697], [-9.949, -9.946, 6.697], [-5.968, -7.958, 7.889], [-5.968, -3.979, 7.889], [-9.947, -7.958, 7.889], [-1.99, -3.979, 7.889], [-1.99, 0.0, 7.889], [-5.968, 0.0, 7.889], [-7.952, -5.974, 10.862], [-7.952, -1.969, 10.864], [-3.969, -5.974, 10.904], [-3.969, -1.961, 10.897], [-7.95, -9.96, 10.876], [-3.97, -9.962, 10.885], [-7.95, -7.958, 12.037], [-7.951, -3.977, 12.011], [-3.971, -7.959, 12.107], [-3.971, -3.973, 12.101], [-7.95, -11.929, 12.116], [-3.971, -11.939, 12.081], [-5.962, -5.974, 12.088], [-5.964, -1.97, 12.07], [-1.982, -5.974, 12.092], [-1.981, -1.972, 12.073], [-5.96, -9.956, 12.064], [-9.942, -9.954, 12.064], [-5.971, -7.966, 13.24], [-5.977, -3.967, 13.225], [-9.928, -7.97, 13.245], [-1.968, -3.969, 13.233], [-1.974, 0.005, 13.278], [-5.968, 0.003, 13.275], [-15.87, -10.905, 15.864], [-10.566, -10.905, 15.849], [-17.186, -13.291, 15.846], [-13.217, -10.904, 15.85], [-11.89, -13.296, 15.865], [-10.562, -15.684, 15.841], [-14.552, -13.289, 15.847], [-13.221, -15.683, 15.843], [-11.891, -18.064, 15.868], [-15.87, -15.684, 15.863], [-14.556, -18.063, 15.86], [-9.239, -8.514, 15.837], [-17.182, -18.063, 15.86], [-11.891, -8.519, 15.863], [-14.544, -8.514, 15.835], [-15.869, -9.304, 18.025], [-10.56, -9.339, 18.048], [-9.24, -11.715, 18.066], [-13.221, -9.337, 18.046], [-11.89, -11.71, 18.058], [-10.561, -14.111, 18.052], [-14.541, -11.715, 18.066], [-13.22, -14.11, 18.052], [-11.89, -16.471, 18.036], [-15.869, -14.091, 18.052], [-14.541, -16.494, 18.064], [-13.219, -18.877, 18.064], [-17.198, -16.492, 18.062], [-15.869, -18.876, 18.073], [-18.52, -18.877, 18.064], [-7.911, -7.755, 20.231], [-10.564, -7.755, 20.231], [-9.237, -10.143, 20.231], [-13.216, -7.755, 20.231], [-11.89, -10.143, 20.231], [-10.564, -12.53, 20.231], [-14.542, -10.143, 20.231], [-13.216, -12.53, 20.231], [-11.89, -14.917, 20.231], [-15.869, -12.53, 20.231], [-14.542, -14.917, 20.231], [-13.216, -17.304, 20.231], [-17.195, -14.917, 20.231], [-15.869, -17.304, 20.231], [-18.521, -17.304, 20.231], [-15.869, -10.938, 22.444], [-10.564, -10.938, 22.444], [-17.195, -13.326, 22.444], [-13.216, -10.938, 22.444], [-11.89, -13.326, 22.444], [-10.564, -15.713, 22.444], [-14.542, -13.326, 22.444], [-13.216, -15.713, 22.444], [-11.89, -18.1, 22.444], [-15.869, -15.713, 22.444], [-14.542, -18.1, 22.444], [-9.237, -8.551, 22.444], [-17.195, -18.1, 22.444], [-11.89, -8.551, 22.444], [-14.542, -8.551, 22.444]]}, "structure_relaxed_by_DFT": {"cell_angstrom": [[-7.958, 0.0, 0.0], [-3.979, -11.937, 0.0], [0.0, 0.0, 27.944]], "elements": ["Pb", "Pb", "Pb", "Pb", "Pb", "Pb", "O", "O", "O", "O", "O", "O", "O", "O", "O", "O", "O", "O", "Pb", "Pb", "Pb", "Pb", "Pb", "Pb", "Pb", "Pb", "Pb", "Pb", "Pb", "Pb", "O", "O", "O", "O", "O", "O", "O", "O", "O", "O", "O", "O", "Pb", "Pb", "Pb", "Pb", "Pb", "Pb", "Ir", "Ir", "Ir", "Ir", "Ir", "Ir", "Ir", "Ir", "Ir", "Ir", "Ir", "Ir", "Ir", "Ir", "Ir", "Ir", "Ir", "Ir", "Ir", "Ir", "Ir", "Ir", "Ir", "Ir", "Ir", "Ir", "Ir", "Ir", "Ir", "Ir", "Ir", "Ir", "Ir", "Ir", "Ir", "Ir", "Ir", "Ir", "Ir", "Ir", "Ir", "Ir", "Ir", "Ir", "Ir", "Ir", "Ir", "Ir", "Ir", "Ir", "Ir", "Ir", "Ir", "Ir", "Ir", "Ir", "Ir", "Ir", "Ir", "Ir"], "positions_angstrom": [[-7.959, -5.967, 5.5], [-7.959, -1.988, 5.5], [-3.98, -5.967, 5.5], [-3.98, -1.988, 5.5], [-7.959, -9.946, 5.5], [-3.98, -9.946, 5.5], [-7.96, -7.955, 6.695], [-7.96, -3.976, 6.695], [-3.981, -7.955, 6.695], [-3.981, -3.976, 6.695], [-7.96, -11.934, 6.695], [-3.981, -11.934, 6.695], [-5.97, -5.967, 6.697], [-5.97, -1.988, 6.697], [-1.992, -5.967, 6.697], [-1.992, -1.988, 6.697], [-5.97, -9.946, 6.697], [-9.949, -9.946, 6.697], [-5.968, -7.958, 7.889], [-5.968, -3.979, 7.889], [-9.947, -7.958, 7.889], [-1.99, -3.979, 7.889], [-1.99, 0.0, 7.889], [-5.968, 0.0, 7.889], [-7.948, -5.98, 10.81], [-7.948, -1.944, 10.817], [-3.967, -5.977, 10.897], [-3.968, -1.956, 10.878], [-7.948, -9.981, 10.826], [-3.969, -9.96, 10.854], [-7.945, -7.971, 11.958], [-7.944, -3.967, 11.93], [-3.969, -7.966, 12.104], [-3.968, -3.971, 12.088], [-7.947, -11.93, 12.1], [-3.968, -11.929, 12.052], [-5.972, -5.982, 12.065], [-5.968, -1.953, 12.034], [-1.964, -5.982, 12.069], [-1.969, -1.956, 12.034], [-5.963, -9.964, 12.011], [-9.933, -9.96, 12.008], [-5.99, -7.986, 13.21], [-5.997, -3.957, 13.192], [-9.903, -7.987, 13.215], [-1.94, -3.957, 13.199], [-1.968, 0.011, 13.268], [-5.968, 0.012, 13.265], [-15.87, -10.898, 15.856], [-10.564, -10.904, 15.812], [-17.193, -13.294, 15.816], [-13.216, -10.902, 15.813], [-11.891, -13.295, 15.85], [-10.558, -15.682, 15.81], [-14.546, -13.293, 15.816], [-13.222, -15.681, 15.809], [-11.891, -18.06, 15.857], [-15.87, -15.672, 15.852], [-14.553, -18.064, 15.843], [-9.241, -8.508, 15.799], [-17.187, -18.064, 15.843], [-11.891, -8.499, 15.847], [-14.539, -8.508, 15.8], [-15.872, -9.307, 17.981], [-10.571, -9.344, 18.012], [-9.232, -11.715, 18.033], [-13.214, -9.342, 18.011], [-11.893, -11.718, 18.019], [-10.567, -14.108, 18.02], [-14.551, -11.714, 18.033], [-13.218, -14.107, 18.019], [-11.893, -16.479, 18.0], [-15.871, -14.09, 18.009], [-14.552, -16.495, 18.032], [-13.215, -18.874, 18.033], [-17.189, -16.494, 18.032], [-15.871, -18.881, 18.034], [-18.526, -18.874, 18.034], [-7.912, -7.754, 20.21], [-10.564, -7.754, 20.21], [-9.238, -10.142, 20.21], [-13.217, -7.754, 20.21], [-11.891, -10.142, 20.21], [-10.564, -12.529, 20.21], [-14.543, -10.142, 20.21], [-13.217, -12.529, 20.21], [-11.891, -14.916, 20.21], [-15.87, -12.529, 20.21], [-14.543, -14.916, 20.21], [-13.217, -17.303, 20.21], [-17.196, -14.916, 20.21], [-15.87, -17.303, 20.21], [-18.522, -17.303, 20.21], [-15.869, -10.937, 22.424], [-10.564, -10.937, 22.424], [-17.196, -13.325, 22.424], [-13.217, -10.937, 22.424], [-11.891, -13.325, 22.424], [-10.564, -15.712, 22.424], [-14.543, -13.325, 22.424], [-13.217, -15.712, 22.424], [-11.891, -18.099, 22.424], [-15.869, -15.712, 22.424], [-14.543, -18.099, 22.424], [-9.238, -8.55, 22.424], [-17.196, -18.099, 22.424], [-11.891, -8.55, 22.424], [-14.543, -8.55, 22.424]]}, "notes_on_the_results": {"warnings": ["The ceramic's top, from which the height is taken, is at its highest Pb, and 0.34 Å above the bare face's. Of the atoms in its outer 1 Å, 6 of 6 Pb have risen by 0.27 to 0.34 Å and 12 of 12 O have risen by 0.19 to 0.37 Å.", "The ceramic itself would cleave for less than the work of adhesion, at 0.38 J/m²."]}, "run_times": ["search of a film's placings with PET-MAD (108 atoms): 47 s on 16 vCPUs (AMD EPYC).", "r²SCAN+rVV10 relaxation of a slab, 5 runs (48 to 108 atoms): 42 to 268 s each on 16 vCPUs (AMD EPYC, Intel Xeon).", "r²SCAN+rVV10 levels of a slab (108 atoms): 116 s on 16 vCPUs (AMD EPYC)."]}